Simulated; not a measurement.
{"formula": "Y3Rh2Si3", "space_group": "Cmcm", "property": "optical response and colour of a metal", "method": {"name": "r²SCAN", "program": "dft", "known_error": "In our tests on 21 metals, its reflectance near 633 nm missed the measured one by 4 percentage points in the median, but by 19 to 28 in copper, TiN and AuAl₂, and in an earlier test by 38 in VN."}, "notes": ["The spectrum is that of independent particles, without local fields or spin–orbit coupling. The free electrons' damping isn't calculated, but taken as 0.1 eV. The transitions between bands are smeared by 0.1 eV, and their lifetimes, which would smooth peaks and dips, are left out.", "A reflectance is a flat surface's at normal incidence, and the colour is that of its mirror reflection in daylight. They and ε are means over polarisations. The film is free-standing and has that mean ε, and the sunlight is AM1.5G. The sphere is far smaller than the wavelength, and a value for a range is a mean over photon energy.", "The lowest plasmon is taken as the first energy at which ε₁ rises through zero with an ε₂ under 2, or under 5 if that zero is sharp. The strongest peak of energy loss can lie far higher. Over 8 eV ε₁ often grazes zero, so the plasmon can be many eV wide, and another zero could have counted. Its energy hasn't been tested against measurement."], "values": {"unscreened_plasma_energy_of_free_electrons_eV": 2.3, "least_unscreened_plasma_energy_over_polarisations_eV": 1.9, "polarisation_of_plasmon_and_onset": "along a", "lowest_plasmon_eV": 16.53, "interband_onset_eV": null, "reflectance_percent": {"450 nm": 41, "550 nm": 44, "633 nm": 45, "650 nm": 45}, "permittivity_at_633_nm": {"ε1": 4.3, "ε2": 15}, "interband_ε2": {"0.5 eV": 29, "0.75 eV": 33, "1 eV": 26, "1.25 eV": 23, "1.5 eV": 22, "2 eV": 15, "3 eV": 12, "5 eV": 7.9}, "colour_CIELAB": {"L*": 72, "a*": 1, "b*": 3, "C*": 3}, "sunlight_absorbed_by_an_opaque_piece_percent": 51, "daylight_through_a_10_nm_film_percent": 31, "width_of_hyperbolic_range_eV": 0.0, "absorption_of_a_small_sphere_in_water_um2_per_um3": {"400 to 700 nm": 15, "700 to 1350 nm": 5.9}, "mean_interband_ε2_from_800_to_2500_nm": 27}, "structure": {"cell": {"a": 4.177, "b": 10.655, "c": 13.749}, "sites": [["Y", "4c", 0, 0.1445, 0.25], ["Y", "8f", 0, 0.4203, 0.1136], ["Rh", "8f", 0, 0.2854, 0.5794], ["Si", "4c", 0, 0.8361, 0.25], ["Si", "8f", 0, 0.1117, 0.0396]], "relaxed_in": "r²SCAN", "starting_structure": "a calculated one from the Materials Project"}, "ground_state": {"method": "r²SCAN", "program": "dft", "energy_above_hull_meV_per_atom": 5, "magnetic_order": "none"}, "notes_on_the_results": {"notes": ["The free electrons' plasma energy is 2.30 eV (2.8 along a, 2.1 along b and 1.9 along c). The plasmon is given for light polarised along a, where the crystal conducts best. That polarisation's ε₁ first rises through zero at 0.67 eV, but with an ε₂ of 28 that is too damped to count as a plasmon. The lowest zero that is sharp, or has little loss, is the plasmon at 16.53 eV.", "For light polarised along a, the ε₂ of the transitions between bands is already over 1 at 0.3 eV, the lowest energy that is looked at, so no onset is given. A clear window, in which it stays under 1 just above the plasmon, is looked for only where the plasmon lies under 5 eV.", "At 633 nm, depending on the polarisation, it reflects 47% along a, 42% along b and 47% along c, a contrast of 5 points.", "The absorption of a small sphere of it in water has no strong, clear peak between 0.5 and 5 eV, but rises to 53 μm² per μm³ by 5 eV. The sphere's plasmon needs ε₁ near −3.5 and a small ε₂.", "From 4.31 eV to 5.07 eV, ε₁ is negative for one polarisation and positive for another, and that is the widest of several such stretches. But to count as hyperbolic it has to be larger in size than ε₂ in both, and no such range is 0.05 eV wide. Within that stretch it comes nearest at 4.84 eV, where ε is 2.2 + 7.6i along a, 0.09 + 8.8i along b and −0.51 + 8.0i along c."]}, "run_times": {"this_property": ["r²SCAN single point with independent-particle optics (16 atoms, 192 k-points, 139 empty bands): 42 min on 4 vCPUs (AMD EPYC)."]}}